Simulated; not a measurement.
{"molecule": "GeF2Br", "what": "The cross section and rate for the ionisation of bromodifluorogermyl radical by electrons, with its polarisability, in the gas", "formula": "BrF2Ge", "about": "Each species is calculated as one molecule in vacuum, in its lowest form found. Molecules are chosen to fill series, and some have never been made.", "series": ["The ions of MF2Br, in the gas", "The ions of GeBrX2, in the gas", "The ions of GeF2X, in the gas", "The ions of GeFₙBr, in the gas", "The ions of GeF₃₋ₙBrₙ, in the gas", "The ions of GeF2Brₙ, in the gas"], "method": {"structure": "The lowest form found of the neutral, a doublet, from starts that the learned potential OrbMol-v2 proposed. It was relaxed in ωB97X-D3(BJ), in PySCF.", "cross_section": "The binary-encounter-Bethe (BEB) model of Kim and Rudd (Phys. Rev. A 50, 3954), a formula with no fitted constant, on the binding and kinetic energies of Hartree–Fock orbitals from PySCF 2.15.1. Those are in def2-TZVP. The level with the largest share (90%) of the orbital that ωB97X-D3(BJ)'s ion lacks is moved to ωB97M-V's vertical ionisation energy, as is any that lies above that, and the others keep Hartree–Fock's energies, which are often too deep. The rates depend strongly on those levels, so they're rougher than the peak. It's the total over all the ions that a collision gives, but leaves out excitation followed by autoionisation. Orbitals of like energies are listed together. Atoms beyond Ne have that basis uncontracted, and SBKJC core potentials, after Huo and Kim (Chem. Phys. Lett. 319, 576). Ionisation from those cores is left out.", "on_G₀W₀'s_levels": "The same sum, on ωB97X-D3(BJ)'s orbitals in that basis, with their binding energies from PySCF's G₀W₀ (density-fitted, by analytic continuation), and with no level moved. Each estimates a band of the photoelectron spectrum, without spin–orbit coupling, though beyond about 20 eV a real band often breaks up into satellites. Levels that DFT puts deeper than 40 eV only keep DFT's energies, and are marked so. A level's make-up is Löwdin's, in the free atoms' orbitals. Each spin has levels of its own, which only roughly stand for the ion's multiplets.", "dipole_and_polarisability": "ωB97M-V without its VV10 term, in PySCF, with all electrons in x2c-TZVPPall and diffuse functions. The polarisability is the electronic part alone, from the dipole in small static fields."}, "checks_against_measurements": ["On 13 measured peak cross sections of main-group molecules (etchants, CO2 and halides of Si, Ga, Ge and Sn), BEB on Hartree–Fock's levels is off by a mean of 1.54 Å² (20.6%), and it misses the limits that were set beforehand (20% in values, 50% in their differences, and 85% of those with the right sign). Its mean signed error is -9.8%, and its largest is 3.71 Å². Its differences between related molecules are 38% off, and 10 of the 11 that are clearly not zero have the right sign. On those 13, BEB on G₀W₀'s levels is off by 22.7%, and misses the limits too. On 7 more (alcohols, oxides of nitrogen and C2H2), which are too few to judge, the two are off by 12.5% and 20.6%, or 16.1% and 19.5% with a rough value for SiMe4.", "The rates, and the cross sections away from the peak, aren't checked.", "On 240 measured photoelectron bands up to 20 eV, of 50 small closed-shell molecules with no metal (matched in order), G₀W₀ is off by a mean of 0.24 eV (1.6%) and at most 1.0 eV, which passes the limit of 3% that was set beforehand. On 58 measured first bands of closed shells, many with heavy atoms, G₀W₀ is off by a mean of 0.15 eV (1.3%) and at most 0.5 eV, which passes the limit of 3% that was set beforehand. Radicals' aren't checked.", "On 16 measured polarisabilities (of hydrides, halides, three metallocenes and OsO4), ωB97M-V is off by a mean of 0.31 Å³ (3.6%), which passes the limit of 6% that was set beforehand, as do its trends. It had no case like this one, so this counts as unchecked."], "vertical_ionisation_energy_eV": {"ωB97M-V": 10.36, "PBE0-D3(BJ)": 10.36, "r²SCAN-D4": 10.35, "B2GP-PLYP-D3(BJ)": 10.31, "CCSD(T)": 10.3}, "Hartree–Fock_orbitals_[binding_eV,kinetic_eV,electrons]": [[11.3, 26.5, 1, "moved to the ionisation energy"], [12.4, 18.6, 3], [12.7, 19.6, 1], [14.4, 31.3, 1], [15.7, 38.0, 1], [17.3, 84.8, 3], [17.8, 80.4, 2], [18.3, 75.4, 4], [19.1, 77.9, 1], [20.8, 58.2, 1], [21.8, 53.8, 1], [28.7, 13.1, 1], [29.3, 13.3, 1], [42.7, 103.9, 3], [43.2, 101.6, 1], [715.5, 1013.4, 4]], "BEB_cross_section_Å²": {"12 eV": 0.112, "15 eV": 0.839, "20 eV": 2.36, "30 eV": 4.93, "50 eV": 7.21, "70 eV": 7.85, "100 eV": 7.83, "200 eV": 6.48, "500 eV": 3.96, "1000 eV": 2.44}, "its_peak": {"eV": 82, "Å²": 7.92}, "BEB_rate_coefficient_for_Maxwellian_electrons_m³_per_s": {"kT = 2 eV": {"value": 1.2e-16, "with_the_methods'_highest_and_lowest_ionisation_energies": [1.2e-16, 1.2e-16]}, "kT = 3 eV": {"value": 1.1e-15, "with_the_methods'_highest_and_lowest_ionisation_energies": [1.1e-15, 1.1e-15]}, "kT = 5 eV": {"value": 8.4e-15, "with_the_methods'_highest_and_lowest_ionisation_energies": [8.4e-15, 8.5e-15]}, "kT = 10 eV": {"value": 4.9e-14, "with_the_methods'_highest_and_lowest_ionisation_energies": [4.9e-14, 4.9e-14]}}, "on_G₀W₀'s_levels": {"G₀W₀_levels_[binding_eV,kinetic_eV,electrons,make-up]": [[10.5, 32.4, 1, "30% Br 4p, 27% Ge 4s"], [11.9, 20.3, 3, "94% Br 4p"], [12.1, 21.4, 1, "89% Br 4p"], [13.8, 45.6, 1, "46% Br 4p, 39% F 2p"], [14.5, 54.7, 1, "53% F 2p, 35% Br 4p"], [15.1, 86.2, 3, "99% F 2p"], [15.4, 84.1, 1, "98% F 2p"], [15.9, 70.7, 2, "83% F 2p"], [16.1, 62.0, 1, "70% F 2p"], [16.1, 72.8, 1, "86% F 2p"], [16.4, 76.5, 1, "88% F 2p"], [16.9, 78.3, 1, "89% F 2p"], [19.0, 52.5, 1, "55% F 2p, 26% Ge 4s"], [19.5, 48.2, 1, "49% F 2p, 33% Ge 4s"], [25.1, 13.6, 2, "85% Br 4s"], [36.5, 104.4, 3, "89% F 2s"], [37.0, 100.9, 1, "86% F 2s"], [673.8, 1012.9, 4, "100% F 1s", "DFT's"]], "BEB_cross_section_Å²": {"12 eV": 0.111, "15 eV": 0.977, "20 eV": 2.89, "30 eV": 5.77, "50 eV": 8.26, "70 eV": 8.92, "100 eV": 8.86, "200 eV": 7.3, "500 eV": 4.44, "1000 eV": 2.73}, "its_peak": {"eV": 81, "Å²": 8.98}, "BEB_rate_coefficient_for_Maxwellian_electrons_m³_per_s": {"kT = 2 eV": 1.4e-16, "kT = 3 eV": 1.4e-15, "kT = 5 eV": 1e-14, "kT = 10 eV": 5.7e-14}, "agreement": "Its first level, at 10.51 eV, is 1% above ωB97M-V's vertical ionisation energy without its spin–orbit shift. Its peak is 13% above that on Hartree–Fock's levels, and its rate at kT = 3 eV is 20% above theirs."}, "in_ωB97M-V": {"dipole_moment_D": 2.04, "mean_polarisability_Å³": 7.86}, "atoms_in_ωB97X-D3(BJ)_Å": "Ge 0.000 0.000 0.000; F 1.417 0.900 0.421; F -0.773 0.972 -1.205; Br 0.642 -1.978 -0.957", "run_times": ["ωB97X-D3(BJ) relaxations of a neutral species, with its vibrations, and its single points in four functionals and with spin–orbit coupling, and its ions at that structure, its Hartree–Fock orbitals and its dipole in small fields, in PySCF (4 atoms): 373 s on 4 vCPUs (Intel Xeon).", "ωB97X-D3(BJ) single points of a neutral and its cation, with the neutral's Hartree–Fock orbitals and G0W0 levels, in PySCF (4 atoms): 76 s on 4 vCPUs (Intel Xeon)."]}